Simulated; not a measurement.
{"formula": "V2PtGe", "space_group": "P4/mmm", "property": "electric field gradients and quadrupole couplings", "method": {"name": "r²SCAN", "program": "dft", "known_error": "These runs use the DFT code's usual PAW data, as the ground state did."}, "notes": ["The gradients are for atoms at rest. Vzz is the tensor's principal value of largest size. A coupling is the size of eQVzz/h, for the isotope's tabulated quadrupole moment Q (Stone, IAEA, INDC(NDS)-0833, 2021).", "Spin–orbit coupling is left out, which can move the gradients at and beside Pt. In our tests it moved some heavy elements' by next to nothing, and Bi's in Bi₂Se₃ by over half.", "We haven't compared a gradient at Pt with measurement, so the known error doesn't cover it.", "The gradients are those of the magnetic state, whose order, uneven filling of the orbitals or slight distortion can give a site a gradient or an asymmetry that the structure's symmetry forbids. Where it makes a site's atoms differ, the largest is given. An NQR line leaves out the hyperfine field of that order, which would split it.", "The remaining notes are on the crystal's structure and ground state.", "r²SCAN can give a metal moments that are too large, or that the real one lacks, and can choose the wrong order."], "caution": "Some of these results are doubtful; see the notes after them.", "structure": {"cell": {"a": 3.743, "c": 4.088}, "sites": [["V", "2e", 0, 0.5, 0.5], ["Pt", "1a", 0, 0, 0], ["Ge", "1c", 0.5, 0.5, 0]], "relaxed_in": "r²SCAN", "starting_structure": "a calculated one from the Alexandria database"}, "values": {"sites": {"V": {"Vzz_1e21_V_per_m2": 3.43, "asymmetry": 0.75, "isotope": "51V", "quadrupole_coupling_size_MHz": 4.31, "highest_NQR_line_MHz": 0.867}, "Pt": {"Vzz_1e21_V_per_m2": -31.3, "asymmetry": 0.0, "Vzz_axis": "along c"}, "Ge": {"Vzz_1e21_V_per_m2": -5.78, "asymmetry": 0.0, "isotope": "73Ge", "quadrupole_coupling_size_MHz": 27.4, "highest_NQR_line_MHz": 4.57}}}, "ground_state": {"method": "r²SCAN", "program": "dft", "energy_above_hull_meV_per_atom": null, "magnetic_order": "antiferromagnetic"}, "notes_on_the_results": {"notes": ["By Löwdin's projections in the DFT code, Pt's d orbitals hold 8.93 electrons, and dxy + dx²−y² − (dxz + dyz)/2 − dz² is 0.00, with z along the axis of Vzz. These counts move charge from anions to cations, so they compare only between sites with like neighbours, and to about 0.03 electron. A positive imbalance makes Vzz more positive, but uneven p orbitals, which aren't counted, often outweigh it.", "The gradient at Pt is what is left of large parts that cancel.", "At V and Ge, a coarser mesh of k-points may change the gradient by up to a quarter, or by 0.04 × 10²¹ V/m² where it is small.", "The remaining notes are on the crystal's structure and ground state.", "We don't give the energy above the hull, which is in doubt."]}, "run_times": {"this_property": ["r²SCAN single point with electric field gradients (4 atoms, 16,758 k-points, spin-polarised): 89 s on 16 vCPUs (Intel Xeon).", "r²SCAN single point with electric field gradients on a coarser k-mesh as a check (4 atoms, 6,656 k-points, spin-polarised): 2.2 min on 4 vCPUs (Intel Xeon).", "r²SCAN single point (4 atoms, 3,600 k-points, spin-polarised): 39 s on 16 vCPUs (AMD EPYC).", "Together these used 43 vCPU-minutes."]}}